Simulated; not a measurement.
{"formula": "ScMnRu2C", "space_group": "P4/mmm", "property": "magnetocrystalline anisotropy and orbital moments", "method": {"name": "r²SCAN with spin–orbit coupling, in the projected form, by second variation, summed by tetrahedra", "program": "dft", "known_error": "On 20 ferromagnetic metals in our tests, given their measured structures and orders, it had the measured easy direction for 16 and the anisotropy constant within a factor of two for 10, but another order can reverse its sign. r²SCAN has no unique form for spins that can tilt. On 60 random magnets with small cells, in the DFT code but with smearing, older PAW data and coarser k-meshes, the spin–orbit part in its multicollinear form, which we trust less, differed from the projected form's by a median of 21%, and had the other sign for 6. In the projected form, second variation came within 10% of self-consistent runs for 56 of the 58 of those that had both."}, "notes": ["The anisotropy is for 0 K, and includes the dipolar energy. We haven't tested the orbital moments against measurements.", "The remaining notes are on the crystal's structure and ground state.", "r²SCAN can give a metal moments that are too large, or that the real one lacks, and can choose the wrong order."], "structure": {"cell": {"a": 4.117, "c": 3.886}, "sites": [["Sc", "1a", 0, 0, 0], ["Mn", "1c", 0.5, 0.5, 0], ["Ru", "2e", 0, 0.5, 0.5], ["C", "1d", 0.5, 0.5, 0.5]], "relaxed_in": "r²SCAN", "starting_structure": "a calculated one from the Alexandria database"}, "values": {"anisotropy_constant_MJ_per_m3": -1.79, "anisotropy_energy_meV_per_magnetic_atom": -0.73, "easy_plane_at_right_angles_to": "c", "direction_is_clear_of_the_k_point_error": true, "orbital_moments_μB": {"spins along c": {"Mn": 0.022}, "spins along a": {"Mn": 0.036}}}, "ground_state": {"method": "r²SCAN", "program": "dft", "energy_above_hull_meV_per_atom": 15, "magnetic_order": "antiferromagnetic"}, "notes_on_the_results": {"notes": ["In the calculated order, spins are parallel out to 3.89 Å, and opposed in all of the Mn–Mn pairs at 4.12 Å and in all at 5.66 Å. The real crystal's pattern can be another.", "Spin–orbit coupling is added to the collinear state by second variation. In r²SCAN the spin moments within atomic spheres are Mn ±2.74, C ±0.08 μB.", "The spins lie in the plane at right angles to c. Along c they cost 0.73 meV per magnetic atom more, so K = −1.79 MJ/m³, to within about 0.01 from the k-points and how they are summed.", "In meV per magnetic atom, the energy along a less that along c is made of −0.76 from spin–orbit coupling in second variation with smearing, +0.00 from removing the smearing and +0.03 from the dipolar fields between the atoms (without a sample's shape). Half the change in each element's spin–orbit energy is Sc −0.01, Mn −0.34, Ru −0.40, C +0.00. That splits what two elements cause together equally between them, and would add up to the first part if second order were exact.", "Orbital moments are means over a site's atoms, projected on orthogonalised (Löwdin) atomic orbitals, in second variation, and positive where parallel to the atom's spin.", "The dipolar part is summed over the spin density of the run without spin–orbit coupling. It leaves out each atom's field on itself, taking an atom to be all the points that lie nearest to it. With touching spheres as the atoms, it would be +0.00 meV per magnetic atom, in place of +0.03.", "In its projected form, r²SCAN sees the spin density only along the direction that is being tested, so a tilt of the spins away from that direction has no exchange field.", "The finest k-mesh has 3,456 points. The directions' energies are summed on it by tetrahedra, which have no smearing but converge more slowly with the k-mesh. The density, the spin and orbital moments and the elements' shares have a Gaussian smearing of 0.1 eV. The PAW data and the cutoff, of 528 eV, are the defaults of the DFT code."]}, "run_times": {"this_property": ["r²SCAN single point (10 atoms, 432 k-points, spin-polarised): 25 s on 4 vCPUs (Intel Xeon).", "NumPy and SciPy, dipolar sum over the spin density: 7 s on 4 vCPUs (Intel Xeon).", "r²SCAN single point with force-theorem magnetic anisotropy, continued from the converged state (10 atoms, 432 k-points, 3,456-point k-mesh for the non-self-consistent bands, spin-polarised): 3.6 min on 4 vCPUs (Intel Xeon).", "Together these used 17 vCPU-minutes."]}}